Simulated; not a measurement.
{"formula": "BiGaO2S", "space_group": "P4mm", "property": "Seebeck coefficient against doping and temperature", "of": {"carriers": "holes"}, "method": {"name": "Boltzmann equation at a constant relaxation time, on HSE06's bands with spin–orbit coupling, as our own script fitted them to its levels and r²SCAN's", "program": "The DFT code and BoltzTraP2 26.3.1", "known_error": "In our only tests with gaps over 1 eV in r²SCAN, on three oxides and TiCoSb, whose gaps reach 2.2 eV, it fell short of all 14 measured coefficients, typically by a third."}, "notes": ["BoltzTraP2 interpolated the bands from 372 k-points that symmetry leaves distinct, and misses further points near the edges by about 1 meV.", "Each mass is that of one parabolic band with as many holes and the same conductivity or Seebeck coefficient.", "The values without an axis are for grains of all orientations side by side.", "While one sign of carrier conducts, the coefficient depends on how the relaxation time changes with energy, and not on its length. The second set of values has scattering in proportion to the density of states, which in doped crystals missed measurements by more, nearly always falling short, and sometimes had the wrong sign.", "Doping only moves the Fermi level in the static crystal's bands, which is crude at 10²¹ per cm³. Phonon drag and polarons are left out, and whether the crystal can be so doped or so heated isn't calculated."], "caution": "Some of these results are doubtful; see the notes after them.", "structure": {"cell": {"a": 3.781, "c": 5.647}, "sites": [["Bi", "1a", 0, 0, 0], ["Ga", "1b", 0.5, 0.5, 0.3658], ["O", "2c", 0.5, 0, 0.246], ["S", "1b", 0.5, 0.5, 0.7605]], "relaxed_in": "r²SCAN", "starting_structure": "a calculated one from the Open Quantum Materials Database"}, "values": {"net_doping_per_cm3": [1e+18, 1e+19, 1e+20, 1e+21], "seebeck_coefficient_microvolt_per_K": {"300 K": [565, 370, 196, 118], "600 K": [733, 536, 346, 188], "900 K": [807, 609, 413, 228]}, "seebeck_coefficient_with_scattering_by_density_of_states_microvolt_per_K": {"300 K": [485, 289, 110, 20], "600 K": [603, 406, 216, 87], "900 K": [699, 501, 308, 156]}, "seebeck_coefficient_by_axis_microvolt_per_K": {"a": {"300 K": [566, 370, 197, 122], "600 K": [739, 542, 352, 194], "900 K": [813, 615, 419, 233]}, "c": {"300 K": [560, 364, 188, 83], "600 K": [682, 485, 292, 119], "900 K": [732, 534, 337, 145]}}, "conductivity_over_relaxation_time_1e18_per_ohm_m_s": {"300 K": [0.034, 0.34, 3.2, 28], "600 K": [0.029, 0.29, 2.8, 26], "900 K": [0.026, 0.26, 2.6, 24]}, "conductivity_over_relaxation_time_by_axis_1e18_per_ohm_m_s": {"a": {"300 K": [0.044, 0.44, 4.2, 38], "600 K": [0.039, 0.39, 3.8, 36], "900 K": [0.036, 0.36, 3.5, 34]}, "c": {"300 K": [0.013, 0.13, 1.2, 9.2], "600 K": [0.009, 0.09, 0.86, 6.5], "900 K": [0.0059, 0.059, 0.58, 4.6]}}, "fermi_level_below_the_valence_band_top_eV": {"300 K": [-0.1, -0.04, 0.03, 0.15], "600 K": [-0.28, -0.16, -0.04, 0.11], "900 K": [-0.49, -0.31, -0.13, 0.06]}, "conductivity_mass_in_electron_masses": {"300 K": [0.83, 0.84, 0.87, 1.0], "600 K": [0.98, 0.98, 1.0, 1.1], "900 K": [1.1, 1.1, 1.1, 1.2]}, "seebeck_mass_in_electron_masses": {"300 K": [1.7, 1.8, 2.0, 4.4], "600 K": [3.2, 3.2, 3.4, 4.3], "900 K": [3.8, 3.8, 3.8, 4.0]}, "highest_power_factor_over_relaxation_time_1e10_W_per_m_K2_s": {"300 K": 39, "600 K": 93, "900 K": 130}, "doping_at_that_power_factor_per_cm3": {"300 K": 1e+21, "600 K": 1e+21, "900 K": 1e+21}, "seebeck_coefficient_at_that_power_factor_microvolt_per_K": {"300 K": 118, "600 K": 188, "900 K": 228}, "gap_of_these_bands_eV": 2.3}, "ground_state": {"method": "r²SCAN", "program": "dft", "energy_above_hull_meV_per_atom": 73, "magnetic_order": "none"}, "notes_on_the_results": {"notes": ["The bands are r²SCAN's, corrected by a fit to HSE06's own levels at 63 k-points. Near the edges the fit misses a point that is left out of it by about 2 meV, on average.", "The bands have a gap of 2.30 eV, against a gap of 1.73 eV in r²SCAN with spin–orbit coupling.", "Within 0.3 eV of their top, the valence bands have maxima at X (2 valleys) and at a point near k = (0.2, 0.19, 0.5) (4 valleys, in one spin–orbit branch, 0.23 eV lower). Here k is in the reciprocal axes of the conventional cell. Valleys with a barrier of under 15 meV between them count as one. Where the coupling parts the spins, a valley that is named for a point may lie beside it.", "The highest power factor is sought among the dopings of 10¹⁷ to 10²¹ per cm³ that give the coefficient the carriers' own sign, and leave the Fermi level within 0.5 eV of the gap. At 300, 600 and 900 K it is still rising at one of those limits.", "The remaining notes are on the crystal's structure and ground state.", "Spin–orbit coupling narrows the gap in r²SCAN little, if at all. In our tests on such compounds of Pb, Bi or Po, that gap was typically 20 to 30% narrower than HSE06's, which may itself be too wide."]}, "run_times": {"this_property": ["r²SCAN+SOC single point with band energies, 4 runs (5 atoms, 100 k-points): from 11 s (bands at 5 k-points) to 20 s (bands at 60 k-points) on 4 vCPUs (Intel Xeon), summing to 56 s.", "r²SCAN+SOC single point with band energies, 2 runs (5 atoms, 100 k-points): 15 s (bands at 182 k-points) and 16 s (bands at 158 k-points) on 16 vCPUs (Intel Xeon).", "Gaussian-process model of a hybrid's correction to the bands, 3 runs: 2 s each on 4 vCPUs (AMD EPYC), summing to 6 s.", "HSE06+SOC single point with band energies, 2 runs (5 atoms, 64 k-points, light settings): 46 s (bands at 28 k-points) and 48 s (bands at 20 k-points) on 16 vCPUs (Intel Xeon).", "BoltzTraP2, band interpolation and Boltzmann transport (5 atoms, 8 bands, 372 irreducible k-points): 7 s on 4 vCPUs (AMD EPYC).", "BoltzTraP2, band interpolation and search for valleys (5 atoms, 8 bands, 372 irreducible k-points): 4 s on 4 vCPUs (AMD EPYC).", "Together these used 38 vCPU-minutes."]}}